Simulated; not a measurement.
{"title": "Selective deposition: binding and first reactions of Hf(NO₃)₄ [tetrakis(nitrato)hafnium] on bare W(110)", "notation": "A star marks what is bound to the surface. NO₃ is nitrato.", "series": [{"series": "Selective deposition: Hf(NO₃)₄ [tetrakis(nitrato)hafnium] on each surface", "what_changes": "the surface"}, {"series": "Selective deposition: each precursor on bare W(110)", "what_changes": "the precursor"}], "method": {"slab": "The slab was cut from the bulk crystal, with 4 atomic layers. The lowest 2 are held at the bulk's places. For this record DFT relaxed all but the 32 held atoms of the slab's 64 (W₆₄), in a periodic cell of 10.95 by 10.95 Å at 109° (1.13 nm²) that is 27.5 Å high.", "dft": "Plane-wave PAW DFT, with a cutoff of 540 eV (around which the plane waves fade out), a 3×3 mesh of k-points centred on Γ, Gaussian smearing of 0.2 eV and a dipole correction. Each gas is one molecule in a box, at the same cutoff. Structures were converged on r²SCAN+rVV10's own forces, to 0.03 eV/Å unless a doubt says otherwise, by our optimiser, in which a learned potential only chooses the next point. Each energy is then a single point with a search for lower electronic states, magnetic ones included. The values in optB88-vdW, rev-vdW-DF2 and RPBE are such single points on r²SCAN+rVV10's structures, and not those methods' own minima or saddles. RPBE has no dispersion term, so can put a state that dispersion binds, as it does a large adsorbed molecule, far too high.", "search_for_poses": "Poses of the whole molecule were proposed by the learned potential PET-MAD-S 1.6.0 and another learned potential, from 240 starts and by brief heating. DFT relaxed 7 of the lowest. The bound state is the lowest that stayed whole, of those and of the reactions' own starts, and a lower one may exist.", "search_for_reactions": "The sorts of reaction were chosen by rule, from the molecule's groups and the face's sites. Each was searched with the potential PET-MAD (PET-MAD-S 1.6, learned from r²SCAN without spin), with D3(BJ) added, from many docked starts at a few sites of each kind and from the lowest poses, by climbing from half-made bonds and by driving them. DFT followed the likeliest paths of the likeliest sorts, going by their tops and by how firmly their products are held. A product is its own path's, and a lower one may lie at another site. No barrier was searched for between the gas, the bound state and a path's own start. A lower path, or another reaction altogether, may exist.", "warnings": "The optimiser's points go through the program's interface for dynamics, which can warn of a trajectory's energy whenever the search jumps to an unrelated structure. A real change of electronic state at a given structure shows against its single point, and is then listed as a doubt.", "states": "All of these are r²SCAN+rVV10's, unless a key names another method. An atom's number is its place in the cell, and a bonded neighbour is any atom within about 1.3 times the sum of the covalent radii, which at a saddle can be a mere contact. Energies count from the surface before the step, with any arriving gas far away. Atoms' moments are Hirshfeld's. The dipole is the whole cell's, and is positive where its positive end is on top. Positions are those of the molecule and the atoms that hold it, with the vacuum along +z."}, "known_errors": ["This method's transition states missed our check against measurements: r²SCAN+rVV10 put 18 of 19, mostly of small molecules on silicon and metals, lower against the gas than experiments do, and was off by 0.38 eV on average (76% of their mean size, or 3.7 decades in a rate at 250 °C), and rev-vdW-DF2 by 0.30 eV (59%). A second check judged r²SCAN+rVV10's mean errors by pass marks that we fixed beforehand. Its measurements are mostly of small molecules, and its desorptions mostly of weakly bound ones, near 200 K. The 55 free-energy barriers to desorption from metals were 22% off, mostly too high, which passes, but is no better than guessing one value for all (rev-vdW-DF2 was 30% off, mostly too low, and misses). Without Au and Ag r²SCAN+rVV10's error is 32%, which would miss. The 31 on bare oxides and graphite were 18% off, which passes (rev-vdW-DF2 was 29% off, and misses). The 20 prefactors of desorption were 1.5 decades off, mostly too high, which only just passes, but is no better than guessing one value for all. The 16 free-energy barriers to a first reaction on metals were 26% off, mostly too low, which misses (rev-vdW-DF2 was 26% off, mostly too low, and misses). The 14 free-energy barriers to a layer's decomposition on metals were 51% off, mostly too high, which misses, and is no better than guessing one value for all (rev-vdW-DF2 was 50% off, and misses). The worst was four times too high, in a perfect layer that left its fragments no free site, and 3 more layers gave no value. The 10 chances that a precursor reacts at a collision were 4.2 decades off, too high in 8, which misses, and is no better than guessing one value for all (rev-vdW-DF2 was 4.0 decades off, too high in 8, and misses). About half of those references are our estimates from the dose that saturates a face, whereas the calculation is for its best site. The 12 chances that H₂ or CH₄ reacts at a collision with a metal were 1.6 decades off, too high in 12, which passes (rev-vdW-DF2 was 1.0 decades off, too high in 10, and passes). The 43 full layers' densities were 27% off, which misses. On metals the outcome was right for 42 of 43 molecules that react on heating, and 18 of 27 that leave whole, which misses. Another 5 of its slowest cases hadn't ended. No rate was checked for a precursor of Mo, Ru or Hf, on a native oxide, or for any precursor on a layer.", "In r²SCAN+rVV10, 39 bound states moved by 0.02 eV on average (1% of the binding), and by 0.2 eV at most. The tops of 34 fastest reactions moved by 0.11 eV (11% of the barrier): four were lower by 0.1 to 0.5 eV, and three were higher, the worst by 0.8 and 1.2 eV. Once a slower reaction's top fell by 0.5 eV, which made it the fastest. Both searches share their potentials and their rules for sites, so they can miss the same path.", "Outside the rates, energies are electronic ones, extrapolated to no smearing, with no zero-point, thermal or entropy terms and no spin–orbit coupling. They hold for this slab and coverage, and the slab's size wasn't varied for this case.", "The face is one ideal slab, without steps, defects or impurities other than any that its description names, and it carries one such molecule in each cell.", "These are calculated steps on ideal slabs, and no forecast of whether or where a film grows, even where the methods agree. A rule that we built on such steps called 22 of 50 published cases of selective deposition rightly (44%), where always saying “no selectivity” gets 25."], "doubts": ["Some of these results are doubtful; see the notes after them."], "binding": {"relaxed_poses_above_the_lowest_in_r²SCAN+rVV10_eV": "0.00 (it reacted), 8.46 (it reacted), 8.52 (it reacted), 8.79 (it reacted), 12.34 (it reacted), 15.33 (it reacted), 17.72 (it reacted). These are the relaxations' own energies, before any search for a lower magnetic state."}, "reactions": [{"sort": "scission of its N–O bond", "equation": "Hf(NO₃)₄ → HfN₃O₁₀* + O* + NO*, in which further bonds part too", "reacting_bonds": {"where_the_path's_search_began": "with the molecule's N brought to a W atom bonded to ten W, and its O to a W atom bonded to ten W", "bonds_to_break": ["N79–O81"], "pairs_that_the_search_drew_together": ["N79–W58", "O81–W59"]}, "outcome": "No barrier was found along this path. DFT followed it downhill to the reacted state. It starts 0.51 eV below the reactants apart, with the gas's nearest atom 3.6 Å from one of the surface's.", "doubts": ["Some of these results are doubtful; see the notes after them."], "values": [{"quantity": "reaction energy with all the products on the surface, from the reactants apart", "eV": {"r²SCAN+rVV10": -11.21, "optB88-vdW": -10.83, "rev-vdW-DF2": -10.42, "RPBE": -7.6}, "agreement": "The slab's 3 methods with dispersion agree on the sign, and span 0.79 eV, or 7% of r²SCAN+rVV10's value. RPBE, without dispersion, has the same sign as r²SCAN+rVV10."}], "states": [{"state": "the path's start", "is": "no minimum, but the point from which DFT's free relaxation began, as the potential's search placed it", "energy_eV": -0.51, "lengths_Å": {"N79–O81": 1.3, "N79–W58": 4.42, "O81–W59": 3.62}}, {"state": "the path's end", "is": "a minimum", "energy_eV": -11.21, "lengths_Å": {"N79–O81": 2.67, "N79–W58": 3.14, "O81–W59": 1.83}, "bonded_neighbours_Å": {"W58": "O80 1.95, 10 W at 2.66 to 3.23", "W59": "O81 1.83, 10 W at 2.70 to 3.28, Hf65 3.53", "N79": "O80 1.22, Hf65 2.32", "O81": "W59 1.83, Hf65 2.00"}, "bader_charges_e": {"W58": 0.37, "W59": 0.64, "N79": 0.02, "O81": -1.12, "sum over the atoms from the gas": -3.96}, "moments_muB": {"cell": 0.61, "W58": -0.13, "W59": -0.01, "N79": 0.59, "O81": 0.0}, "work_function_eV": 5.67, "dipole_e_Å": -0.37, "other_bonds_since_the_reactants": "W52–O68, W57–O76, W58–O80, W59–Hf65, W60–O77, W61–O76, W62–O76, W63–Hf65 and 2 more formed, and Hf65–N75, Hf65–O77, N75–O76 and O78–N79 parted"}], "positions_Å": {"the path's end": "W52 0.94 12.93 12.73; W57 -1.82 5.18 12.66; W58 -2.84 7.76 12.75; W59 -3.74 10.31 12.86; W60 -4.58 12.93 12.77; W61 0.98 5.16 12.62; W62 0.01 7.74 12.67; W63 -0.87 10.29 12.80; W64 -1.82 12.96 12.65; Hf65 -2.30 10.71 16.07; O66 -0.58 12.16 16.55; N67 -0.50 12.69 15.40; O68 0.60 12.93 14.83; O69 -1.62 12.73 14.73; O70 -3.76 9.85 17.55; N71 -2.87 9.71 18.45; O72 -3.06 9.24 19.52; O73 -1.70 10.14 18.06; O74 -3.56 12.41 16.59; N75 -4.38 13.19 16.03; O76 -0.37 6.08 13.82; O77 -4.46 13.05 14.76; O78 -0.91 10.21 14.66; N79 -2.29 8.41 15.78; O80 -2.51 7.95 14.67; O81 -3.72 10.40 14.69"}, "notes_on_the_results": {"doubts": ["By the path's end, W57–O76, W61–O76, W62–O76 and W63–O78 formed, and N75–O76 and O78–N79 parted too. The energies include that."]}}], "other_sorts_that_were_searched": [{"sort": "scission of its Hf–NO₃ bond", "equation": "Hf(NO₃)₄ → Hf(NO₃)₃* + NO₃*", "outcome": "The potential found no path."}], "rates": {"about": "Rates are by transition-state theory, from each named method's energies on r²SCAN+rVV10's structures, with a value for each temperature. The spread is the range of the methods' logarithms. rev-vdW-DF2 and optB88-vdW are close kin, so their agreement shows little. Gases are ideal, with their translation, rigid rotation, symmetry number and spin. Calculated vibrations are r²SCAN+rVV10's harmonic ones, of the whole molecule and of the surface's light atoms that it engages. A small imaginary one counts as real, and any under 50 cm⁻¹ is raised to that. Every site is taken to cover 0.2 nm², to match the calculated one, to ignore its neighbours and to trap each molecule that strikes it while it's empty. Desorption follows from that by detailed balance. “At once” marks a constant over kT/h, about 10¹³ s⁻¹, where this theory fails and no spread is given. A reaction's rate is how fast an unreacted site is converted for good, if that were its only reaction. A product can fall back until its by-product leaves, or until a further step uses it up, which is assumed to take a second. Only the time that a site spends unreacted is counted, so a rate can exceed that step's. The rate includes the wait for a molecule, so it can't exceed the collisions, and methods that all reach that limit may still differ on the barrier. Tunnelling, other conformers and a weakly bound molecule's free gliding are left out, so the spread isn't the whole error. These are single steps on an ideal face, and not rates of growth.", "celsius": [150, 250, 350, 450], "gas_pressure_Pa": 10, "log10_collisions_with_a_site_per_second": [4.1, 4.0, 4.0, 4.0], "reactions": [{"equation": "Hf(NO₃)₄ → HfN₃O₁₀* + O* + NO*, in which further bonds part too", "note": "No barrier was found on the path to its product, so its rate is an upper limit.", "vibrations": "calculated", "log10_chance_that_a_colliding_molecule_reacts_before_it_leaves": {"r²SCAN+rVV10": [0.0, 0.0, 0.0, 0.0], "rev-vdW-DF2": [0.0, 0.0, 0.0, 0.0], "optB88-vdW": [0.0, 0.0, 0.0, 0.0], "spread": [0.0, 0.0, 0.0, 0.0]}, "log10_rate_per_site_per_second": {"r²SCAN+rVV10": [4.1, 4.0, 4.0, 4.0], "rev-vdW-DF2": [4.1, 4.0, 4.0, 4.0], "optB88-vdW": [4.1, 4.0, 4.0, 4.0], "spread": [0.0, 0.0, 0.0, 0.0]}}]}, "notes_on_the_results": {"doubts": ["No bound state of the whole molecule was found, as the poses that DFT relaxed reacted.", "The search for poses also met a reacted state (Hf(NO₃)₄ → HfN₃O₇* + NO* + O* + O* + O* + O*) at about -26.1 eV in r²SCAN+rVV10, below the bound molecule and every product on the surface that is given. No path to it is given, so the molecule may be held more firmly than these values and rates suggest."]}, "run_times": ["placing of the adsorbate's starts, by geometry alone: 6 s on 4 vCPUs (AMD EPYC).", "relaxations with a learned potential, and not DFT (81 atoms): 53 s on one shared H100.", "search for poses with the learned potential PET-MAD-S 1.6.0 and D3 (81 atoms): 1,385 s on 16 vCPUs (AMD EPYC).", "r²SCAN+rVV10 relaxation, with the learned potential PET-MAD choosing the steps, 8 runs (64 to 81 atoms): 108 to 4,580 s each on 16 vCPUs (AMD EPYC).", "r²SCAN+rVV10 single point, with a search for lower electronic states, 3 runs (64 to 81 atoms): 536 to 1,188 s each on 16 vCPUs (AMD EPYC).", "r²SCAN+rVV10 relaxation of a molecule in the DFT code, with the learned potential PET-MAD choosing the steps (17 atoms): 43 s on 16 vCPUs (AMD EPYC).", "r²SCAN+rVV10 single point of a molecule in the DFT code, with a search for lower electronic states (17 atoms): 58 s on 16 vCPUs (AMD EPYC).", "search for the step's paths with the learned potential PET-MAD and D3(BJ), 2 runs (81 atoms): 3,071 to 6,331 s each on 16 vCPUs (AMD EPYC).", "r²SCAN+rVV10 search for saddles and their ends in the DFT code, with the learned potential PET-MAD choosing the steps (81 atoms): 3,707 s on 16 vCPUs (Intel Xeon).", "r²SCAN+rVV10 search for saddles and their ends in the DFT code, with the learned potential PET-MAD choosing the steps (81 atoms): 5,386 s on 32 vCPUs (Intel Xeon).", "r²SCAN+rVV10 single point, with a search for lower electronic states, 2 runs (81 atoms): 418 to 642 s each on 32 vCPUs (AMD EPYC, Intel Xeon).", "anneals by molecular dynamics, and relaxations with a learned potential, and not DFT (81 atoms): 96 s on one shared H100.", "rev-vdW-DF2 single point of a molecule in the DFT code, with a search for lower electronic states (17 atoms): 25 s on 16 vCPUs (AMD EPYC).", "optB88-vdW single point of a molecule in the DFT code, with a search for lower electronic states (17 atoms): 22 s on 16 vCPUs (AMD EPYC).", "RPBE single point of a molecule in the DFT code, with a search for lower electronic states (17 atoms): 14 s on 16 vCPUs (AMD EPYC).", "rev-vdW-DF2 single point, with a search for lower electronic states (64 atoms): 257 s on 16 vCPUs (AMD EPYC).", "optB88-vdW single point, with a search for lower electronic states (64 atoms): 913 s on 16 vCPUs (Intel Xeon).", "RPBE single point, with a search for lower electronic states (64 atoms): 257 s on 16 vCPUs (AMD EPYC).", "rev-vdW-DF2 single point, with a search for lower electronic states (81 atoms): 862 s on 32 vCPUs (Intel Xeon).", "optB88-vdW single point, with a search for lower electronic states (81 atoms): 277 s on 32 vCPUs (AMD EPYC).", "RPBE single point, with a search for lower electronic states (81 atoms): 395 s on 32 vCPUs (Intel Xeon).", "r²SCAN+rVV10 force constants by finite differences in the DFT code, 2 runs (81 atoms): 3,503 to 11,604 s each on 32 vCPUs (AMD EPYC, Intel Xeon).", "r²SCAN+rVV10 force constants by finite differences in the DFT code (17 atoms): 1,640 s on 16 vCPUs (Intel Xeon)."]}